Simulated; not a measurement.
{"material": "amorphous Al₅₃Ba₂₂Hf₁₃Sr₁₂ oxide", "family": "amorphous high-κ oxides", "design": {"base": "Al", "second": "Hf", "second_percent": 13, "third": "Ba", "third_percent": 22, "fourth": "Sr", "fourth_percent": 12, "nitrogen": 0}, "nominal_atomic_percent": {"Al": 22.13, "Ba": 9.19, "Hf": 5.43, "O": 58.25, "Sr": 5.01}, "method": "The learned potential PET-MAD-S 1.6 cooled 6 melts of about 99 atoms (starting temperature 3700 to 4200 K) at 82 to 92 K/ps, with its pressure corrected to DFT's, to 45% of their starting temperature, and then to 300 K in a few ps. r²SCAN+rVV10 then relaxed each glass's atoms and volume at 0 K. Springs kept the hot anions from pairing. So fast a quench leaves more disorder than a real glass has, and the composition may really crystallise or unmix. VASP then calculated the cells in r²SCAN+rVV10 at one k-point, without spin. A cell counts as relaxed if no force is over 0.15 eV/Å. A learned potential proposes how the ions follow a strain or a field, and directions in which it slides are pinned. That can leave one cell's modulus a fifth too high. The moduli are Voigt's averages, an upper bound. Neighbours are counted within 1.32 times the cation's usual distance to its three nearest anions, and their means are over the cations. The mean bond length averages each kind of bond's median. The formation energy is from the elements' crystals and molecules, whose runs had their own cutoff and k-meshes, with no correction. The electrons' responses are plain r²SCAN's. The spectrum is of independent electrons on a finer mesh, with the empty bands raised by HSE06's shift. Tauc's line is fitted where α is 30,000 to 200,000 per cm, and no gap is given where it ends well below the cells' lowest transitions. The index is at 633 nm, from ε∞ in a finite field, with that spectrum's dispersion.", "check_against_measurements": {"summary": "Against measurements on dense films and bulk glasses of oxides and oxynitrides, this method's mean error, and its root-mean-square error in a change, were: density 1% low and 5% (45 cases); Young's modulus 18% low and 21% (29 cases); index 1% high and 3% (34 cases); dielectric constant κ 3% low and 37% (76 cases); Tauc gap 13% low and 23% (31 cases, and 1 with no value). Over amorphous materials of all sorts, they were 1% high and 2% for 50 bond lengths, and 1% high and 13% for 53 coordination numbers. No formation energy or thermal conductivity was compared.", "properties": {"density": {"bar": "met", "least_change_taken_as_resolved": "12%"}, "Young's modulus": {"bar": "missed, with an error in a change of 21% (23% among films), against a bar of 11% and 64% for predicting no change", "least_change_taken_as_resolved": "26%"}, "refractive index": {"bar": "missed, with an error in a change of 4.1% among films, against a bar of 3.5% and 19% for predicting no change", "least_change_taken_as_resolved": "7%"}, "dielectric constant κ": {"bar": "missed, with an error in a change of 37% (45% among films), against a bar of 15% and 90% for predicting no change", "least_change_taken_as_resolved": "57%"}, "Tauc gap": {"bar": "missed, with an error in a change of 23%, against a bar of 9% and 39% for predicting no change", "least_change_taken_as_resolved": "26%"}, "mean bond length": {"bar": "missed, with an error in a change of 2.7% among films, against a bar of 2% and 22% for predicting no change", "least_change_taken_as_resolved": "4%"}, "mean coordination number": {"bar": "missed, with an error in a change of 13% (15% among films), against a bar of 10% and 69% for predicting no change", "least_change_taken_as_resolved": "17%"}}}, "density_g_per_cm3": {"mean": 4.74, "standard_error": 0.078, "cells": 6}, "youngs_modulus_gpa": {"mean": 73.509, "standard_error": 5.825, "cells": 6}, "refractive_index": {"mean": 1.764, "standard_error": 0.014, "cells": 4}, "static_dielectric_constant": {"mean": 11.864, "standard_error": 0.519, "cells": 4}, "tauc_gap_ev": {"mean": 5.41, "standard_error": 0.101, "cells": 4}, "mean_coordination": {"mean": 5.418, "standard_error": 0.092, "cells": 6}, "mean_bond_length_angstrom": {"mean": 2.256, "standard_error": 0.017, "cells": 6}, "formation_energy_ev_per_atom": {"mean": -3.308, "standard_error": 0.005, "cells": 6}, "reuss_lower_bound_on_youngs_modulus_gpa": 58.224, "neighbours": {"Al": {"O": {"number": 4.144, "median_distance_angstrom": 1.77}}, "Ba": {"O": {"number": 7.455, "median_distance_angstrom": 2.8}}, "Hf": {"O": {"number": 5.625, "median_distance_angstrom": 2.059}}, "O": {"Al": {"number": 1.576, "median_distance_angstrom": 1.77}, "Ba": {"number": 1.182, "median_distance_angstrom": 2.8}, "Hf": {"number": 0.519, "median_distance_angstrom": 2.059}, "Sr": {"number": 0.611, "median_distance_angstrom": 2.621}}, "Sr": {"O": {"number": 7.067, "median_distance_angstrom": 2.621}}}, "spectrum": {"note": "Near and below the gap it includes the defect states that so fast a quench leaves.", "photon_energy_ev": [4.4, 4.9, 5.4, 5.9, 6.4, 6.9, 7.4, 7.9, 8.4], "epsilon_2": [0.0, 0.003, 0.043, 0.167, 0.416, 0.896, 1.616, 2.369, 2.877]}, "notes_on_the_results": {"remarks": ["HSE06's highest filled and lowest empty levels at Γ, which may be a defect's, lie 4.68, 4.95, 5.12, 4.83 eV apart in the cells. It puts the six levels on each side of the gap 1.07 eV further apart, on average, than r²SCAN does.", "Tauc's line is fitted to the cells' mean r²SCAN spectrum of independent electrons, raised by that much, where α is 30,000 to 200,000 cm⁻¹. α first reaches 10,000 cm⁻¹ at 5.55 eV and 100,000 cm⁻¹ at 6.70 eV.", "The cells' own indices are 1.724, 1.783, 1.767, 1.781, and those cells' mean density is 4.761 g/cm³."]}, "run_times": ["melt and quench on the learned potential PET-MAD-S 1.6 (with VASP's single points, to correct its pressure), 6 runs (98 to 101 atoms): 5,209 to 8,674 s each on 4 vCPUs (AMD EPYC).", "r²SCAN+rVV10 relaxation in VASP, 6 runs (98 to 101 atoms): 376 to 1,388 s each on 16 vCPUs (AMD EPYC).", "r²SCAN response to a field in VASP, 4 runs (98 to 101 atoms): 1,447 to 1,989 s each on 16 vCPUs (AMD EPYC, Intel Xeon).", "r²SCAN+rVV10 force constants in VASP, 4 runs (98 to 101 atoms): 819 to 1,500 s each on 16 vCPUs (AMD EPYC, Intel Xeon).", "r²SCAN+rVV10 elastic constants in VASP, 6 runs (98 to 101 atoms): 766 to 2,584 s each on 16 vCPUs (AMD EPYC, Intel Xeon).", "HSE06 levels in VASP, 4 runs (98 to 101 atoms): 216 to 371 s each on 16 vCPUs (AMD EPYC).", "r²SCAN optical spectrum in VASP, 4 runs (98 to 101 atoms): 677 to 1,371 s each on 16 vCPUs (AMD EPYC)."]}